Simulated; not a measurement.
{"formula": "BaHf2CuP4", "space_group": "Cmcm", "property": "optical response and colour of a metal", "method": {"name": "r²SCAN", "program": "dft", "known_error": "In our tests on 21 metals, its reflectance near 633 nm missed the measured one by 4 percentage points in the median, but by 19 to 28 in copper, TiN and AuAl₂, and in an earlier test by 38 in VN."}, "notes": ["The spectrum is that of independent particles, without local fields or spin–orbit coupling. The free electrons' damping isn't calculated, but taken as 0.1 eV. The transitions between bands are smeared by 0.1 eV, and their lifetimes, which would smooth peaks and dips, are left out.", "A reflectance is a flat surface's at normal incidence, and the colour is that of its mirror reflection in daylight. They and ε are means over polarisations. The film is free-standing and has that mean ε, and the sunlight is AM1.5G. The sphere is far smaller than the wavelength, and a value for a range is a mean over photon energy.", "The lowest plasmon is taken as the first energy at which ε₁ rises through zero with an ε₂ under 2, or under 5 if that zero is sharp. The strongest peak of energy loss can lie far higher. Over 8 eV ε₁ often grazes zero, so the plasmon can be many eV wide, and another zero could have counted. Its energy hasn't been tested against measurement."], "structure": {"cell": {"a": 3.836, "b": 13.237, "c": 13.137}, "sites": [["Ba", "4c", 0, 0.1115, 0.25], ["Hf", "8f", 0, 0.3702, 0.0596], ["Cu", "4c", 0, 0.8378, 0.25], ["P", "4a", 0, 0, 0], ["P", "4c", 0, 0.4284, 0.25], ["P", "8f", 0, 0.2577, 0.6055]], "relaxed_in": "r²SCAN", "starting_structure": "a calculated one from the Alexandria database"}, "values": {"unscreened_plasma_energy_of_free_electrons_eV": 2.62, "least_unscreened_plasma_energy_over_polarisations_eV": 1.78, "polarisation_of_plasmon_and_onset": "along a", "lowest_plasmon_eV": 14.81, "interband_onset_eV": null, "reflectance_percent": {"450 nm": 45, "550 nm": 45, "633 nm": 44, "650 nm": 44}, "permittivity_at_633_nm": {"ε1": 9.0, "ε2": 16}, "interband_ε2": {"0.5 eV": 24, "0.75 eV": 14, "1 eV": 16, "1.25 eV": 11, "1.5 eV": 10, "2 eV": 15, "3 eV": 11, "5 eV": 9.1}, "colour_CIELAB": {"L*": 73, "a*": -1, "b*": 0, "C*": 1}, "sunlight_absorbed_by_an_opaque_piece_percent": 57, "daylight_through_a_10_nm_film_percent": 30, "width_of_hyperbolic_range_eV": 0.0, "absorption_of_a_small_sphere_in_water_um2_per_um3": {"400 to 700 nm": 14, "700 to 1350 nm": 5.8}, "mean_interband_ε2_from_800_to_2500_nm": 14}, "ground_state": {"method": "r²SCAN", "program": "dft", "energy_above_hull_meV_per_atom": 52, "magnetic_order": "none"}, "notes_on_the_results": {"notes": ["The free electrons' plasma energy is 2.62 eV (3.3 along a, 1.8 along b and 2.6 along c). The plasmon is given for light polarised along a, where the crystal conducts best. That polarisation's ε₁ first rises through zero at 0.91 eV, but with an ε₂ of 11 that is too damped to count as a plasmon. The lowest zero that is sharp, or has little loss, is the plasmon at 14.81 eV.", "Up to 8 eV, the mean ε₂ of the transitions between bands has a local peak of 15 at 2.0 eV. For light polarised along a, the ε₂ of the transitions between bands is already over 1 at 0.3 eV, the lowest energy that is looked at, so no onset is given. A clear window, in which it stays under 1 just above the plasmon, is looked for only where the plasmon lies under 5 eV.", "At 633 nm, by axis, ε is 6.8 + 12i along a, 12 + 11i along b and 7.9 + 25i along c. Depending on the polarisation, it reflects 39% along a, 39% along b and 53% along c, a contrast of 14 points.", "The absorption of a small sphere of it in water has no strong, clear peak between 0.5 and 5 eV, but rises to 49 μm² per μm³ by 5 eV. The sphere's plasmon needs ε₁ near −3.5 and a small ε₂.", "From 5.14 eV to 6.45 eV, ε₁ is negative for one polarisation and positive for another, and that is the widest of several such stretches. But to count as hyperbolic it has to be larger in size than ε₂ in both, and no such range is 0.05 eV wide. Within that stretch it comes nearest at 5.92 eV, where ε is 1.1 + 7.2i along a, −0.96 + 7.5i along b and 0.15 + 6.7i along c."]}, "run_times": {"this_property": ["r²SCAN single point with independent-particle optics (16 atoms, 192 k-points, 227 bands, k·p interpolation between the k-points): 59 s on 16 vCPUs (AMD EPYC)."]}}